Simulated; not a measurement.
{"formula": "Zr3Cr2Ga6", "space_group": "Pmmn", "property": "altermagnetism and spin splitting", "method": {"name": "r²SCAN", "program": "The DFT code and BoltzTraP2 26.3.1", "known_error": "Its classing of a given order agreed with a second analysis for all 137 antiferromagnets in our tests, and r²SCAN overstated the largest splitting by 40% in the one metal that we set against photoemission (Yang et al., arXiv:2405.12575)."}, "notes": ["A mean splitting is over a k-mesh with points where symmetry allows no splitting, which in our tests made it typically 5% too low, and can hide most of a small one.", "The remaining notes are on the crystal's structure and ground state.", "r²SCAN puts the magnetic metals Cr, Fe and Co too low in energy beside many of their compounds, so one that has been made can seem unstable, most of all where that element is among its competing phases.", "r²SCAN can give a metal moments that are too large, or that the real one lacks, and can choose the wrong order."], "structure": {"origin_choice": 2, "cell": {"a": 5.439, "b": 8.832, "c": 7.841}, "sites": [["Zr", "2a", 0.25, 0.25, 0.2369], ["Zr", "4e", 0.25, 0.5313, 0.6397], ["Cr", "4c", 0, 0, 0], ["Ga", "2a", 0.25, 0.25, 0.8739], ["Ga", "2b", 0.25, 0.75, 0.9165], ["Ga", "4e", 0.25, 0.5588, 0.2716], ["Ga", "4f", 0.0086, 0.25, 0.5538]], "relaxed_in": "r²SCAN", "starting_structure": "a calculated one from the Materials Project"}, "values": {"is_altermagnet": true, "largest_spin_moment_within_a_sphere_μB": 3.09, "wave_type": "d", "mean_splitting_in_the_top_1_eV_of_filled_states_eV": 0.052, "mean_splitting_in_the_bottom_1_eV_of_empty_states_eV": 0.047, "largest_splitting_in_those_filled_states_eV": 0.258, "largest_spin_polarisation_of_a_current_percent": 18, "is_clearly_below_other_sorts_of_order": null, "best_other_order_less_best_altermagnet_meV_per_magnetic_atom": 31}, "ground_state": {"method": "r²SCAN", "program": "dft", "energy_above_hull_meV_per_atom": 27, "magnetic_order": "antiferromagnetic"}, "notes_on_the_results": {"notes": ["In the calculated order, spins are opposed in all of the Cr–Cr pairs at 2.72 Å. The real crystal's pattern can be another.", "It is an altermagnet, of d-wave type. No translation or inversion takes one spin's atoms to the other's, but a twofold rotation does. So the two spins' bands are split, with a sign that changes across two surfaces through Γ. Of the orders that were searched, the best that isn't an altermagnet lies 34 meV per Cr higher. That compares the best order of each sort on the structure and k-points of the search's rougher runs, and so leaves out what each gains by relaxing. The two oppose about the same shares of the near pairs of spins, so a list of orders by those shares may show them as one. An order that alternates from cell to cell is no altermagnet. For each of the 7 distinct ways to double the cell, the one that is most like this order was also run, with no atom moved from this order's own relaxed structure. The lowest of those, which alternates across the (001) planes, lies 31 meV per Cr higher. The energy that is given for the best other order counts the lowest of the doubled cells too.", "The splittings leave out spin–orbit coupling, and are between each band and the same band of the other spin at its k-point. The largest splitting found in the top 1 eV of the filled states is 0.26 eV, between −0.80 and −0.54 eV from the Fermi level, at a point near k = (0.22, 0, 0.33). Bands are paired in order of energy, which understates a splitting where they cross. By BoltzTraP2, at 300 K and with one relaxation time for both spins, a current is polarised by up to 18%, one way along [3 0 2] and the other way along [3 0 −2]. Here k is in the reciprocal axes of the conventional cell."]}, "run_times": {"this_property": ["BoltzTraP2, band interpolation and Boltzmann transport for one spin (22 atoms, 8 bands, 165 irreducible k-points): 2 s on 16 vCPUs (Intel Xeon).", "r²SCAN single point, 8 runs (spin-polarised): from 46 s to 1.8 min (both of those: 44 atoms, 64 k-points) on 16 vCPUs (AMD EPYC), summing to 10 min.", "Together these used 2.7 vCPU-hours."]}}